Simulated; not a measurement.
{"formula": "Na2Rh2GeS6", "space_group": "C2/m", "property": "Bader charges", "method": {"name": "r²SCAN, with Bader's analysis of the density", "program": "our DFT code", "known_error": "In our tests on over 100 crystals, our DFT code's and VASP's mean charges of an element differed by 0.01 e in the median, and by about 0.3 e at most, in perchlorates, where our DFT code's match a calculation with all the electrons."}, "notes": ["A Bader charge is not an oxidation state: in a salt it's usually smaller, and in an alloy it also counts how the atoms share the space.", "Our own script averages the atoms' charges, and gives any maximum of the density on a bond between two like atoms of a non-metal or metalloid to those atoms.", "The remaining notes are on the crystal's structure and ground state.", "The gap in r²SCAN is typically 20 to 30% too narrow, by our tests."], "structure": {"cell": {"a": 6.101, "b": 10.642, "c": 6.874, "beta": 107.31}, "sites": [["Na", "4g", 0, 0.1659, 0], ["Rh", "4h", 0, 0.3326, 0.5], ["Ge", "2c", 0, 0, 0.5], ["S", "4i", 0.2722, 0, 0.3091], ["S", "8j", 0.233, 0.1702, 0.6912]], "relaxed_in": "r²SCAN", "starting_structure": "a calculated one from the Alexandria database"}, "values": {"mean_charges_e": {"Na": 0.86, "Rh": 0.64, "Ge": 1.37, "S": -0.73}, "mean_basin_volumes_Å3": {"Na": 9.5, "Rh": 13.9, "Ge": 11.2, "S": 25.6}}, "ground_state": {"method": "r²SCAN", "program": "our DFT code", "energy_above_hull_meV_per_atom": 0, "magnetic_order": "none"}, "run_times": {"this_property": ["Our DFT code, r²SCAN single point with Bader charges (11 atoms, 180 k-points): 19 s on 4 vCPUs (Intel Xeon)."]}}